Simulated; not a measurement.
{"formula": "HgZrF6", "space_group": "Fm-3m", "property": "electric field gradients and quadrupole couplings", "method": {"name": "r²SCAN", "program": "dft", "known_error": "In our tests on 74 crystals, 83 quadrupole couplings of various elements lay typically 10% from the measured ones, and within 25% four times in five, though small ones can be far off."}, "notes": ["The gradients are for atoms at rest. Vzz is the tensor's principal value of largest size.", "Spin–orbit coupling is left out, which can move the gradients at and beside Hg. In our tests it moved some heavy elements' by next to nothing, and Bi's in Bi₂Se₃ by over half.", "The remaining notes are on the crystal's structure and ground state.", "The gap of a halide in r²SCAN is typically 25 to 35% too narrow, by our tests.", "With spin–orbit coupling a gap in r²SCAN is usually too narrow, so it needn't be nearer the real one than the gap without."], "structure": {"cell": {"a": 8.607}, "sites": [["Hg", "4a", 0, 0, 0], ["Zr", "4b", 0.5, 0.5, 0.5], ["F", "24e", 0.2662, 0, 0]], "relaxed_in": "r²SCAN", "starting_structure": "a calculated one from the Open Quantum Materials Database"}, "values": {"sites": {"Hg": {"Vzz_1e21_V_per_m2": 0.0}, "Zr": {"Vzz_1e21_V_per_m2": 0.0}, "F": {"Vzz_1e21_V_per_m2": 8.15, "asymmetry": 0.0, "Vzz_axis": "along ⟨100⟩ (towards a neighbouring Zr)"}}}, "ground_state": {"method": "r²SCAN", "program": "dft", "energy_above_hull_meV_per_atom": 68, "magnetic_order": "none"}, "notes_on_the_results": {"notes": ["Among the atoms of F, Vzz lies along 3 different directions.", "By Löwdin's projections, F's p orbital along the axis of Vzz holds 1.81 electrons, and the two across it 1.91 each on average. These counts move charge from anions to cations, so they compare only between sites with like neighbours, and to about 0.03 electron. In our tests an imbalance of under 0.2 electron followed the gradient poorly."]}, "run_times": {"this_property": ["r²SCAN single point with electric field gradients (8 atoms, 6×6×6 k-mesh): 6 s on 4 vCPUs (Intel Xeon).", "r²SCAN single point (8 atoms, 6×6×6 k-mesh): 3 s on 4 vCPUs (AMD EPYC).", "Together these used 36 vCPU-seconds."]}}